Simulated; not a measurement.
{"formula": "V2MoRu", "space_group": "Fm-3m", "property": "Mössbauer parameters", "of": {"nucleus": "99Ru"}, "method": {"name": "r²SCAN", "program": "dft", "known_error": "In our tests its isomer shifts missed 11 measured ones by 0.06 mm/s on average, of a range of 1.9."}, "notes": ["The parameters are for atoms at rest. Velocities are for the γ ray of 89.4 keV.", "The isomer shift is against Ru metal, from the density at the nucleus by a straight line that is fitted to the measured shifts of 11 sites. Four of those are complex ions, which we calculated in salts of our own choice."], "values": {"sites": {"Ru": {"isomer_shift_mm_per_s": 0.17, "quadrupole_coupling_mm_per_s": 0}}}, "structure": {"cell": {"a": 6.037}, "sites": [["V", "8c", 0.25, 0.25, 0.25], ["Mo", "4a", 0, 0, 0], ["Ru", "4b", 0.5, 0.5, 0.5]], "relaxed_in": "r²SCAN", "starting_structure": "a calculated one from the Materials Project"}, "ground_state": {"method": "r²SCAN", "program": "dft", "energy_above_hull_meV_per_atom": 0, "magnetic_order": "none"}, "notes_on_the_results": {"notes": ["By Löwdin's projections, Ru's d orbitals hold 7.28 electrons. These counts move charge from anions to cations, so they compare only between sites with like neighbours, and to about 0.03 electron."]}, "run_times": {"this_property": ["r²SCAN single point with electric field gradients, 2 runs (4 atoms): 14 s (19×19×19 k-mesh) and 22 s (26×26×26 k-mesh) on 4 vCPUs (Intel Xeon).", "r²SCAN single point (4 atoms, 16×16×16 k-mesh): 13 s on 4 vCPUs (Intel Xeon).", "Together these used 3.3 vCPU-minutes."]}}